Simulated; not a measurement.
{"material": "V₃Ge on 3C-SiC(001)", "family": "contacts to silicon carbide", "design": {"semiconductor": "3C-SiC", "face": "(001)", "contact": "V3Ge"}, "name": "V₃Ge on 3C-SiC(001)", "semiconductor": "3C-SiC", "semiconductor_face": "(001)", "contact": "V3Ge", "contact_structure": "relaxed from COD 1538974", "contact_space_group": "Pm-3n", "spin": "none, so any magnetic order is left out", "terminating_element": null, "segregated_element": null, "method": "Periodic cells of alternating semiconductor and contact, each with two interfaces and its own orientation of the contact, which takes the strain. The learned potential PET-MAD chose each cell's endings and arrangement. Our DFT code then relaxed all but the semiconductor's middle in r²SCAN (PAW, 480 eV). A barrier joins r²SCAN's Fermi level to the bulk's HSE06 band edges through the electrostatic potential in that middle, with spin–orbit coupling in the valence edge. It and the interface energy are means of the cell's two interfaces. The interface energy is against the bulk semiconductor and the strained contact, whose strain energy is the learned potential's, at the chemical potentials given, which are in the middle of any range that is left free, and against the pure element for any added atoms. That with no reservoir has each cell at the potentials that favour it least, of those that the two crystals allow. A relaxation has settled once its forces are under 0.12 eV/Å and the next step promises under 0.03 eV, or once they are under 0.35 eV/Å and two steps have gained under 0.03 eV.", "check_against_measurements": {"summary": "This method failed its comparison with measurements on such contacts. Against 8 published barriers of cleanly laid or reacted contacts on bare 6H-SiC, it was 0.39 eV off (root mean square), and 0.18 eV too high on average. Seven more, on oxygen-covered 3C-SiC, were 0.71 eV too low. Over all 15, the difference between two contacts was 0.51 eV off, which is worse than the 0.41 eV of predicting none, and had the right sign in only 12 of 23 pairs that differ by 0.2 eV or more. Most compounds, and interface energies, are unchecked. The calculated gaps are 0.11 to 0.14 eV under the measured ones in Hara's thesis (Kyoto University). So these values are this method's, and aren't known to be a real contact's.", "properties": {}}, "notes": ["with one cell, the barrier is that of the arrangement found, and another search could give a different one", "every interface is clean and at 0 K; the search lets the outer 3 to 4 Å of each crystal mix, which for a reactive metal can take up most or all of the contact, as that may be only 11 Å thick", "the search is short and can miss the lowest arrangement, and the barriers have no image lowering or band bending", "the k-mesh is shifted to leave out the zone's centre, so states at a band's very edge aren't sampled; a negative barrier means that the Fermi level lies in the band, and its size is rough", "VASP supplied the band edges' small steps from the k-mesh to the true extrema, and the spin–orbit shift"], "electron_barrier_eV": 0.32, "hole_barrier_eV": 1.91, "hse06_band_gap_eV": 2.22, "interface_energy_J_per_m2": 2.11, "interface_energy_with_no_reservoir_J_per_m2": 2.39, "values_are": "means over the cells", "cells_without_a_result": 0, "barrier_standard_error_eV": 0.27, "barrier_standard_error_is": "from the 0.27 eV by which such a contact's cells usually scatter", "chemical_potentials_against_the_elements_eV": {"Si": -0.36, "C": -0.36, "V": -0.26, "Ge": -0.77}, "cells": [{"contact_face": "(100)", "contact_strains_percent": [2.8, 2.8], "area_angstrom2": 47.4, "formula": "C46Ge14Si50V41", "electron_barrier_eV": 0.32, "hole_barrier_eV": 1.91, "interface_energy_J_per_m2": 2.11, "rough_electron_barriers_at_the_semiconductors_upper_and_lower_faces_from_the_field_in_its_middle_eV": [0.45, 0.18], "k_mesh": [4, 4, 1], "largest_force_eV_per_angstrom": 0.074, "relaxation_settled": true, "thickest_mixed_layer_angstrom": 0.3, "contact_atoms": 55, "contact_atoms_over_3.6_angstrom_from_the_semiconductors": 38, "structure_from_the_learned_potential": {"lattice_angstrom": [[3.079, 6.157, 0.0], [-6.157, 3.079, 0.0], [2.716, -1.341, 37.613]], "species": ["V", "V", "V", "Ge", "Ge", "V", "V", "V", "C", "V", "Si", "Si", "Si", "Si", "Si", "C", "C", "C", "C", "C", "Si", "Si", "Si", "Si", "Si", "C", "C", "C", "C", "C", "Si", "Si", "Si", "Si", "Si", "C", "C", "C", "C", "C", "Si", "Si", "Si", "Si", "Si", "C", "C", "C", "C", "C", "Si", "Si", "Si", "Si", "Si", "C", "C", "C", "C", "C", "Si", "Si", "Si", "Si", "Si", "C", "C", "C", "C", "C", "Si", "Si", "Si", "Si", "Si", "C", "C", "C", "C", "C", "Si", "Si", "Si", "Si", "Si", "C", "C", "C", "C", "C", "Si", "Si", "Si", "Si", "Si", "C", "C", "C", "C", "C", "Si", "Si", "Si", "Si", "Si", "V", "Ge", "Ge", "V", "V", "V", "V", "V", "V", "V", "V", "V", "Ge", "Ge", "V", "V", "V", "V", "V", "V", "Ge", "Ge", "V", "V", "Ge", "Ge", "V", "V", "V", "V", "V", "V", "V", "V", "V", "V", "Ge", "Ge", "V", "V", "Ge", "Ge", "V", "V", "V", "V"], "cartesian_positions_angstrom": [[0.338, 2.906, -13.692], [-1.14, 7.499, -13.221], [-1.538, 0.956, -12.656], [-5.157, 3.767, -12.641], [-0.328, 5.1, -12.631], [-2.362, 3.306, -12.6], [-3.752, 7.853, -12.518], [-3.17, 5.488, -12.462], [-3.101, 1.669, -11.49], [0.172, 2.972, -11.227], [-1.643, 7.694, -10.521], [-1.675, 4.637, -10.374], [-4.323, 4.589, -10.311], [-1.652, 1.51, -10.308], [1.678, 4.697, -10.278], [-1.545, 6.19, -9.316], [-4.614, 3.041, -9.301], [-1.499, 3.082, -9.27], [1.516, 3.09, -9.245], [1.516, 6.182, -9.18], [-3.069, 6.169, -8.186], [-3.08, 3.058, -8.184], [-6.14, 3.099, -8.169], [-0.031, 6.162, -8.161], [0.007, 3.084, -8.136], [-3.076, 4.615, -7.107], [-3.074, 7.704, -7.092], [-0.003, 7.698, -7.078], [-0.015, 4.625, -7.078], [0.007, 1.545, -7.074], [1.54, 4.624, -5.994], [-4.609, 4.621, -5.99], [-1.548, 4.617, -5.987], [-1.54, 1.538, -5.986], [-1.542, 7.701, -5.986], [-4.618, 3.083, -4.902], [1.542, 3.083, -4.906], [1.54, 6.157, -4.903], [-1.542, 3.078, -4.902], [-1.542, 6.159, -4.903], [0.0, 6.157, -3.81], [-3.079, 3.079, -3.81], [-3.079, 6.157, -3.81], [0.0, 0.0, -3.81], [0.0, 3.079, -3.81], [-3.079, 1.539, -2.721], [-3.079, 4.618, -2.721], [-3.079, 7.696, -2.721], [0.0, 1.539, -2.721], [0.0, 4.618, -2.721], [1.539, 4.618, -1.633], [-1.539, 1.539, -1.633], [-1.539, 4.618, -1.633], [-1.539, 7.696, -1.633], [-4.618, 4.618, -1.633], [1.539, 6.157, -0.544], [-1.539, 3.079, -0.544], [-1.539, 6.157, -0.544], [-4.618, 3.079, -0.544], [1.539, 3.079, -0.544], [-3.079, 6.157, 0.544], [0.0, 0.0, 0.544], [0.0, 3.079, 0.544], [0.0, 6.157, 0.544], [-3.079, 3.079, 0.544], [-3.079, 7.696, 1.633], [0.0, 1.539, 1.633], [0.0, 4.618, 1.633], [-3.079, 1.539, 1.633], [-3.079, 4.618, 1.633], [-1.539, 4.618, 2.721], [-1.539, 7.696, 2.721], [-4.618, 4.618, 2.721], [1.539, 4.618, 2.721], [-1.539, 1.539, 2.721], [-1.539, 6.157, 3.81], [-4.618, 3.079, 3.81], [1.539, 3.079, 3.81], [1.539, 6.157, 3.81], [-1.539, 3.079, 3.81], [0.0, 3.077, 4.901], [-0.002, 6.156, 4.898], [-3.081, 3.07, 4.896], [-3.076, 6.161, 4.896], [0.003, -0.003, 4.898], [-3.078, 4.616, 5.971], [-0.025, 1.529, 5.994], [0.024, 4.623, 5.995], [-0.026, 7.687, 5.999], [-3.052, 7.7, 5.999], [-1.533, 4.617, 7.05], [-4.624, 4.612, 7.048], [-1.583, 1.528, 7.08], [1.584, 4.621, 7.08], [-1.539, 7.692, 7.138], [-1.58, 3.078, 8.109], [-4.578, 6.15, 8.11], [1.54, 6.152, 8.205], [-4.648, 3.087, 8.208], [-1.51, 6.142, 8.216], [-0.001, 3.074, 9.134], [-3.086, 3.433, 9.226], [-3.074, 5.791, 9.23], [-0.037, 0.368, 9.279], [0.044, 5.779, 9.281], [-1.244, 6.544, 11.248], [-2.293, 2.247, 11.245], [-3.88, 6.989, 11.247], [-4.932, 2.681, 11.266], [0.289, 1.88, 11.266], [-0.298, 4.263, 11.267], [-3.08, 4.619, 12.013], [1.533, 6.158, 12.17], [-3.499, 1.916, 13.482], [-2.674, 7.31, 13.482], [1.115, 3.443, 13.493], [-1.131, 2.708, 13.494], [-0.789, 5.386, 13.515], [-5.389, 3.841, 13.522], [-3.087, 4.614, 14.582], [1.529, 6.152, 14.594], [-0.389, 4.205, 15.804], [-5.002, 2.669, 15.805], [-1.172, 6.551, 15.805], [0.372, 1.94, 15.806], [-2.322, 2.305, 15.798], [-3.855, 6.918, 15.798], [-3.086, 4.614, 16.952], [1.531, 6.153, 16.958], [-0.771, 5.381, 18.127], [-5.401, 3.84, 18.121], [-1.142, 2.694, 18.119], [-2.68, 7.312, 18.118], [1.127, 3.453, 18.121], [-3.49, 1.909, 18.12], [-3.087, 4.613, 19.282], [1.53, 6.151, 19.313], [-0.379, 4.212, 20.458], [-5.009, 2.656, 20.434], [-1.159, 6.555, 20.452], [0.365, 1.942, 20.437], [-2.303, 2.285, 20.438], [-3.866, 6.938, 20.438], [-3.077, 4.614, 21.562], [1.526, 6.146, 21.678], [-0.764, 5.366, 22.791], [-5.409, 3.857, 22.725], [-1.144, 2.686, 22.768], [-2.665, 7.319, 22.724], [1.124, 3.456, 22.751], [-3.505, 1.901, 22.712]]}, "structure_relaxed_in_r2scan": {"lattice_angstrom": [[3.079, 6.157, 0.0], [-6.157, 3.079, 0.0], [2.732, -1.307, 37.565]], "species": ["V", "V", "V", "Ge", "Ge", "V", "V", "V", "C", "V", "Si", "Si", "Si", "Si", "Si", "C", "C", "C", "C", "C", "Si", "Si", "Si", "Si", "Si", "C", "C", "C", "C", "C", "Si", "Si", "Si", "Si", "Si", "C", "C", "C", "C", "C", "Si", "Si", "Si", "Si", "Si", "C", "C", "C", "C", "C", "Si", "Si", "Si", "Si", "Si", "C", "C", "C", "C", "C", "Si", "Si", "Si", "Si", "Si", "C", "C", "C", "C", "C", "Si", "Si", "Si", "Si", "Si", "C", "C", "C", "C", "C", "Si", "Si", "Si", "Si", "Si", "C", "C", "C", "C", "C", "Si", "Si", "Si", "Si", "Si", "C", "C", "C", "C", "C", "Si", "Si", "Si", "Si", "Si", "V", "Ge", "Ge", "V", "V", "V", "V", "V", "V", "V", "V", "V", "Ge", "Ge", "V", "V", "V", "V", "V", "V", "Ge", "Ge", "V", "V", "Ge", "Ge", "V", "V", "V", "V", "V", "V", "V", "V", "V", "V", "Ge", "Ge", "V", "V", "Ge", "Ge", "V", "V", "V", "V"], "cartesian_positions_angstrom": [[0.335, 2.886, -13.648], [-1.164, 7.476, -13.166], [-1.546, 0.912, -12.643], [-5.134, 3.745, -12.625], [-0.306, 5.083, -12.632], [-2.292, 3.319, -12.576], [-3.663, 7.844, -12.516], [-3.205, 5.475, -12.4], [-3.071, 1.608, -11.485], [0.176, 2.974, -11.207], [-1.642, 7.688, -10.532], [-1.649, 4.622, -10.362], [-4.316, 4.593, -10.295], [-1.637, 1.506, -10.3], [1.667, 4.71, -10.298], [-1.543, 6.184, -9.311], [-4.608, 3.04, -9.3], [-1.505, 3.075, -9.254], [1.518, 3.096, -9.243], [1.514, 6.179, -9.172], [-3.07, 6.17, -8.194], [-3.084, 3.05, -8.18], [-6.14, 3.096, -8.171], [-0.031, 6.162, -8.16], [0.007, 3.084, -8.13], [-3.078, 4.616, -7.105], [-3.072, 7.701, -7.089], [-0.007, 7.697, -7.068], [-0.015, 4.625, -7.07], [0.008, 1.541, -7.07], [1.54, 4.624, -5.994], [-4.61, 4.62, -5.99], [-1.549, 4.616, -5.988], [-1.54, 1.536, -5.986], [-1.544, 7.7, -5.984], [-4.618, 3.082, -4.899], [1.542, 3.082, -4.905], [1.54, 6.157, -4.9], [-1.542, 3.077, -4.9], [-1.542, 6.157, -4.9], [0.0, 6.157, -3.81], [-3.079, 3.079, -3.81], [-3.079, 6.157, -3.81], [0.0, 0.0, -3.81], [0.0, 3.079, -3.81], [-3.079, 1.539, -2.721], [-3.079, 4.618, -2.721], [-3.079, 7.696, -2.721], [0.0, 1.539, -2.721], [0.0, 4.618, -2.721], [1.539, 4.618, -1.633], [-1.539, 1.539, -1.633], [-1.539, 4.618, -1.633], [-1.539, 7.696, -1.633], [-4.618, 4.618, -1.633], [1.539, 6.157, -0.544], [-1.539, 3.079, -0.544], [-1.539, 6.157, -0.544], [-4.618, 3.079, -0.544], [1.539, 3.079, -0.544], [-3.079, 6.157, 0.544], [0.0, 0.0, 0.544], [0.0, 3.079, 0.544], [0.0, 6.157, 0.544], [-3.079, 3.079, 0.544], [-3.079, 7.696, 1.633], [0.0, 1.539, 1.633], [0.0, 4.618, 1.633], [-3.079, 1.539, 1.633], [-3.079, 4.618, 1.633], [-1.539, 4.618, 2.721], [-1.539, 7.696, 2.721], [-4.618, 4.618, 2.721], [1.539, 4.618, 2.721], [-1.539, 1.539, 2.721], [-1.539, 6.157, 3.81], [-4.618, 3.079, 3.81], [1.539, 3.079, 3.81], [1.539, 6.157, 3.81], [-1.539, 3.079, 3.81], [-0.0, 3.078, 4.906], [-0.001, 6.157, 4.901], [-3.08, 3.071, 4.898], [-3.077, 6.164, 4.897], [0.001, -0.001, 4.9], [-3.078, 4.618, 5.969], [-0.024, 1.531, 5.995], [0.024, 4.625, 5.996], [-0.022, 7.687, 5.994], [-3.057, 7.703, 5.994], [-1.533, 4.616, 7.048], [-4.623, 4.618, 7.045], [-1.586, 1.529, 7.088], [1.587, 4.625, 7.088], [-1.539, 7.696, 7.127], [-1.576, 3.083, 8.108], [-4.582, 6.15, 8.108], [1.541, 6.156, 8.224], [-4.643, 3.086, 8.195], [-1.513, 6.15, 8.204], [-0.001, 3.075, 9.147], [-3.084, 3.438, 9.231], [-3.078, 5.79, 9.234], [-0.017, 0.374, 9.282], [0.024, 5.776, 9.283], [-1.297, 6.536, 11.272], [-2.262, 2.232, 11.255], [-3.914, 7.0, 11.26], [-4.884, 2.691, 11.292], [0.287, 1.846, 11.258], [-0.3, 4.306, 11.256], [-3.084, 4.617, 11.971], [1.53, 6.156, 12.264], [-3.507, 1.914, 13.47], [-2.675, 7.313, 13.479], [1.096, 3.458, 13.517], [-1.124, 2.696, 13.516], [-0.788, 5.392, 13.542], [-5.398, 3.84, 13.548], [-3.092, 4.616, 14.603], [1.526, 6.152, 14.607], [-0.374, 4.179, 15.804], [-4.98, 2.65, 15.829], [-1.204, 6.578, 15.828], [0.344, 1.97, 15.808], [-2.328, 2.306, 15.798], [-3.856, 6.92, 15.801], [-3.089, 4.612, 16.934], [1.531, 6.155, 16.962], [-0.774, 5.38, 18.121], [-5.406, 3.846, 18.118], [-1.113, 2.703, 18.12], [-2.652, 7.328, 18.109], [1.094, 3.446, 18.124], [-3.53, 1.896, 18.105], [-3.093, 4.618, 19.275], [1.533, 6.148, 19.305], [-0.387, 4.172, 20.431], [-5.004, 2.623, 20.418], [-1.176, 6.591, 20.432], [0.363, 1.978, 20.422], [-2.31, 2.293, 20.423], [-3.868, 6.931, 20.428], [-3.068, 4.617, 21.555], [1.532, 6.155, 21.646], [-0.771, 5.37, 22.75], [-5.39, 3.852, 22.692], [-1.135, 2.712, 22.739], [-2.662, 7.326, 22.692], [1.122, 3.432, 22.756], [-3.468, 1.892, 22.712]]}}], "notes_on_the_results": {"notes": ["the search could add or remove atoms at the chemical potentials given, as if from a reservoir, and the interface energy includes what that gained; had the two crystals been their only source, with pure elements left over, the same cells would give 2.39 J/m², or less if those elements reacted in turn"]}, "run_times": ["structure search with the learned potential PET-MAD (151 atoms): 842 s on 16 vCPUs (AMD EPYC).", "r²SCAN relaxation in our DFT code (151 atoms): 133 s on 16 vCPUs (AMD EPYC).", "r²SCAN single point in our DFT code (151 atoms): 624 s on 16 vCPUs (AMD EPYC)."]}